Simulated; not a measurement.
{"formula": "Fe2Ni8Sn", "space_group": "C2/m", "property": "orbital make-up of the electronic states", "method": {"name": "r²SCAN, with Löwdin's projections of the states", "program": "our DFT code", "known_error": "In our tests on 61 crystals, our DFT code and VASP agreed within 0.05 eV on a centre and 1 point on a share nine times in ten, but another choice of orbitals often changes a share by 10 to 60% of itself, and typically moves a centre by 0.1 eV, or by 0.3 for an early metal's d and 0.7 for a metal's p."}, "notes": ["Our DFT code projects the states on free atoms' orbitals, made orthogonal by Löwdin's method, and our own script averages over energy, so counts and shares are approximate.", "A shell's centre is the mean energy of the middle 80% of its filled states, over all its element's atoms, and its marks are the means around their 10% and 90% points. Its count includes its share of the bonds, so a formally empty shell has one too.", "Energies are from the Fermi level, and states are counted down to −12 eV, or −17 for Sn 5s and Sn 5p. A shell may have gaps between its marks, so its centre is a mean and needn't be a level. Weight in a distant band can pull a mark far out, and the centre too.", "Densities of states are of both spins, and are converged to about 5%, except beside narrow peaks and in dips. Those at the Fermi level are averaged over about 0.1 eV, so beside a steep edge they take in its tail.", "The rest of the states lies in shells that aren't named, such as most elements' outer s, or in no orbital, as between the atoms. Most metals' empty p shells aren't projected on, so their neighbours' counts and shares take in part of that weight.", "These states are calculated without spin–orbit coupling, which would split Sn 5p.", "The remaining notes are on the crystal's structure and ground state.", "r²SCAN puts the magnetic metals Cr, Fe and Co too low in energy beside many of their compounds, so one that has been made can seem unstable, most of all where that element is among its competing phases.", "r²SCAN can give a metal moments that are too large, or that the real one lacks, and can choose the wrong order."], "structure": {"cell": {"a": 12.897, "b": 3.6, "c": 5.697, "beta": 105.81}, "sites": [["Fe", "4i", 0.2742, 0, 0.352], ["Ni", "4i", 0.0951, 0, 0.4669], ["Ni", "4i", 0.1852, 0, 0.9104], ["Ni", "4i", 0.3547, 0, 0.801], ["Ni", "4i", 0.4522, 0, 0.2857], ["Sn", "2a", 0, 0, 0]], "relaxed_in": "r²SCAN", "starting_structure": "a calculated one from the Alexandria database"}, "values": {"filled_shells": {"Fe 3d": {"electrons_per_atom": 6.6, "centre_eV": -3.53, "lower_mark_eV": -5.2, "upper_mark_eV": -1.2}, "Ni 3d": {"electrons_per_atom": 8.9, "centre_eV": -2.21, "lower_mark_eV": -4.1, "upper_mark_eV": -0.8}, "Sn 5s": {"electrons_per_atom": 1.4, "centre_eV": -8.87, "lower_mark_eV": -10.8, "upper_mark_eV": -3.7}, "Sn 5p": {"electrons_per_atom": 3.2, "centre_eV": -4.62, "lower_mark_eV": -7.3, "upper_mark_eV": -1.5}}, "states_at_the_fermi_level_per_eV_per_atom": 0.71, "mean_states_per_eV_per_atom_in_ranges_from_the_fermi_level": {"−1.5 to 0 eV": 1.55, "−0.3 to 0 eV": 0.7, "0 to 0.3 eV": 0.75, "0 to 1.5 eV": 0.72}, "shares_at_the_fermi_level_percent": {"Ni 3d": 72, "Fe 3d": 13, "Sn 5p": 3, "Sn 5s": 1, "the rest": 11}, "states_at_the_fermi_level_per_eV_per_atom_of_its_element": {"Fe 3d": 0.5, "Ni 3d": 0.7, "Sn 5s": 0.067, "Sn 5p": 0.27}}, "ground_state": {"method": "r²SCAN", "program": "our DFT code", "energy_above_hull_meV_per_atom": 78, "magnetic_order": "ferromagnetic"}, "notes_on_the_results": {"notes": ["Within 1.5 eV of the Fermi level the density of states, per eV and atom and averaged over about 0.1 eV, is highest (3.09) at −1.25 eV. Within 1.5 eV of the Fermi level it is lowest (0.59) at +0.85 eV."]}, "run_times": {"this_property": ["Our DFT code, r²SCAN single point with density of states (11 atoms, 700 k-points, 4,332-point k-mesh for the density of states, spin-polarised): 3.4 min on 16 vCPUs (AMD EPYC)."]}}